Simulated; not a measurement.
{"formula": "Y6Cu2In", "space_group": "Immm", "property": "magnetic ordering temperature, exchange couplings and magnons", "method": {"name": "r²SCAN linear response, with a classical Monte Carlo", "program": "The DFT code and UppASD 6.0.2"}, "notes": ["The spins are turned slightly, with all the electrons free to relax, and the energy is mapped on E = −Σ J e·e over pairs of unit vectors, so a positive J favours parallel spins.", "The response is on a k-mesh of 192 points, with 192 empty bands and a smearing of 0.1 eV.", "The model leaves out anisotropy, which can hold a collinear order against a small gain.", "The Curie–Weiss temperature is much rougher than an ordering temperature, and can have the wrong sign where couplings compete.", "A coupling's neighbours are the number of such pairs that an atom of its first site has, on average.", "An element's sites are numbered as they come in the structure."], "caution": "Some of these results are doubtful; see the notes after them.", "structure": {"cell": {"a": 9.462, "b": 9.921, "c": 10.245}, "sites": [["Y", "8l", 0, 0.302, 0.2357], ["Y", "8m", 0.1931, 0, 0.1765], ["Y", "8n", 0.2856, 0.3165, 0], ["Cu", "4g", 0, 0.1534, 0], ["Cu", "4i", 0, 0, 0.3814], ["In", "2b", 0, 0.5, 0.5], ["In", "2d", 0.5, 0, 0.5]], "relaxed_in": "r²SCAN", "starting_structure": "a calculated one from the Alexandria database"}, "values": {"curie_temperature_K": null, "mean_field_temperature_K": null, "curie_weiss_temperature_K": 14, "model_keeps_the_order": false, "magnon_bandwidth_meV": null, "mean_spins_with_what_they_induce_μB": {"Y1": 0.08, "Y2": 0.12, "Cu1": 0.07}, "chief_couplings": [{"pair": "Y1–Cu1", "distance_Å": 2.83, "neighbours": 1, "J_meV": 0.9}, {"pair": "Y2–Cu1", "distance_Å": 2.99, "neighbours": 2, "J_meV": 0.51}, {"pair": "Cu1–Cu1", "distance_Å": 3.04, "neighbours": 1, "J_meV": 0.16}, {"pair": "Y1–Y2", "distance_Å": 3.56, "neighbours": 2, "J_meV": 0.31}, {"pair": "Y1–Y2", "distance_Å": 3.62, "neighbours": 2, "J_meV": 0.24}, {"pair": "Y1–Y2", "distance_Å": 5.49, "neighbours": 2, "J_meV": 0.37}, {"pair": "Y2–Y2", "distance_Å": 3.62, "neighbours": 1, "J_meV": 0.06}, {"pair": "Y2–Y2", "distance_Å": 3.66, "neighbours": 1, "J_meV": 0.44}, {"pair": "Y1–Y1", "distance_Å": 4.83, "neighbours": 1, "J_meV": 0.66}]}, "ground_state": {"method": "r²SCAN", "program": "dft", "energy_above_hull_meV_per_atom": 11, "magnetic_order": "ferromagnetic", "kind_of_order_is_decided_in_this_method": false}, "notes_on_the_results": {"notes": ["No d or f shell in it has a moment of over 0.25 μB, so the model takes the atoms with the largest moments for its spins. Such moments needn't act as rigid spins, so its temperatures may be far off.", "In this calculation it is a metal.", "All of one atom's couplings add up to: Y1 +3.92, Y2 +3.55, Cu1 +4.88 meV. The model fades them out between 7 and 14 Å, and each sum is of the faded ones, though the chief couplings are given whole.", "Cooled in UppASD, the model ends in a spiral with a period of about 23 Å, 0.48 meV per spin below this order. That gain is 19.5% of the cooled state's energy. In that state the Y1–Y2 pairs at 3.62 Å that are parallel in this order have a mean cosine of +0.26, and the Y1–Y2 pairs at 6.97 Å that are parallel in this order have a mean cosine of −0.90.", "In a classical Monte Carlo (UppASD) the cooled state orders at 12 K, against 19 K in mean field. Since that state isn't the collinear order that was calculated, neither of its temperatures is given as a value. Couplings from small turns may not hold so far from the calculated order, so they suggest only that turning some spins would lower it. Moments this small change their size as they turn, which the model leaves out, so the temperatures may be wrong by a factor of two or more.", "The remaining notes are on the crystal's structure and ground state.", "DFT often gives a metal weak moments that the real one lacks, so this one's may not be real."]}, "run_times": {"this_property": ["r²SCAN single point (18 atoms, 32 k-points, spin-polarised, light settings): 61 s on 4 vCPUs (Intel Xeon).", "r²SCAN single point with exchange couplings (18 atoms, 192 k-points, spin-polarised): 2.6 h on 16 vCPUs (Intel Xeon).", "UppASD, classical Heisenberg Monte Carlo temperature scan with the model's ground state (10 spins and 1,173 couplings per cell, supercells of some thousands of spins): 2.4 min on 16 vCPUs (AMD EPYC).", "Together these used 43 vCPU-hours."]}}